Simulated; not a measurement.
{"formula": "Ce2ZrS5", "space_group": "Pnma", "property": "band gap and magnetic moments under pressure", "method": {"name": "r²SCAN, from cells of slightly less and more volume with the shape and atoms relaxed, at 0 K", "program": "dft", "known_error": "In our tests of r²SCAN on nine mostly stiff crystals without moments, the gap's dE/d ln V was on average 1.0 eV from the measured one and its dE/dP 7 meV per GPa, though a soft crystal's error per GPa can be many times that, and those tests say nothing of a magnet's slopes."}, "notes": ["The remaining notes are on the crystal's structure and ground state.", "r²SCAN leaves the 4f electron of trivalent Ce at the Fermi level, which can make an insulator a metal. A partly filled 4f shell has several states in r²SCAN, and a calculation can end in one that is up to 0.1 eV per atom above the lowest.", "Beside the open 4f shell of trivalent Ce, Eu or Yb, the gap in r²SCAN usually opens at the 4f levels, and was 4 to 8 times too narrow in our tests on five oxides.", "r²SCAN can choose the wrong magnetic order, or give one to a crystal that really has none."], "caution": "Some of these results are doubtful; see the notes after them.", "values": {"gap_slope_with_pressure_meV_per_GPa": -27.5, "gap_slope_with_log_volume_eV": 2.02, "least_direct_gap_slope_with_log_volume_eV": 2.02, "log_moment_slope_with_log_volume": 0.12, "hydrostatic_bulk_modulus_GPa": 73.6}, "structure": {"cell": {"a": 11.577, "b": 8.107, "c": 7.412}, "sites": [["Ce", "8d", 0.1741, 0, 0.046], ["Zr", "4c", 0.0084, 0.25, 0.5738], ["S", "4c", 0.0037, 0.25, 0.944], ["S", "4c", 0.1882, 0.25, 0.3517], ["S", "4c", 0.2924, 0.25, 0.8306], ["S", "8d", 0.0802, 0.5348, 0.6714]], "relaxed_in": "r²SCAN", "starting_structure": "a calculated one from the Materials Project"}, "ground_state": {"method": "r²SCAN", "program": "dft", "energy_above_hull_meV_per_atom": 0, "band_gap_eV": 0.38, "magnetic_order": "ferromagnetic", "kind_of_order_is_decided_in_this_method": false}, "notes_on_the_results": {"notes": ["With 1% less and more volume (steps of 0.01 in ln V), and the shape and atoms relaxed, in the same magnetic order, the pressure changes by +0.75 and −0.72 GPa, which is a bulk modulus of 73.6 GPa. Each 1% of volume changes a by 0.54%, b by 0.07% and c by 0.39%.", "The r²SCAN gap changes by −20 meV when squeezed and by +21 meV when stretched, so dE/d ln V is 2.02 eV and dE/dP is −27.5 meV per GPa.", "The gap stays direct, so the least direct gap has nearly the same slope.", "The integral of the spin density's size, which is 0.28 μB per atom, changes by −0.11% when squeezed and by +0.13% when stretched, so d ln m/d ln V is 0.12. The net moment doesn't change.", "Its elastic constants didn't settle whether the structure is mechanically stable, and these results are for it with its symmetry kept.", "The remaining notes are on the crystal's structure and ground state.", "The magnetic order is undecided, since the lowest states are too close to rank with confidence."]}, "run_times": {"this_property": ["r²SCAN relaxation in a fixed cell, with its SCF unconverged, 6 runs (32 atoms, 72 k-points, spin-polarised): 4.6 to 6.2 min each on 16 vCPUs (AMD EPYC), summing to 32 min.", "r²SCAN relaxation in a fixed cell, 6 runs (32 atoms, 72 k-points, spin-polarised): from 15 min (1 step) to 38 min (7 steps) on 32 vCPUs (AMD EPYC), summing to 2.6 h.", "r²SCAN single point with band energies, 3 runs (32 atoms, 72 k-points, bands at 42 k-points, spin-polarised): 14 to 15 min each on 16 vCPUs (AMD EPYC), summing to 43 min.", "Together these used 102 vCPU-hours."]}}